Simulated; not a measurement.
{"formula": "GeTe", "space_group": "R3m", "property": "relaxed structure and ground state", "method": {"name": "r²SCAN", "program": "dft", "spin_orbit_shift_from": {"band gap": "r²SCAN+SOC", "formation energy": "r²SCAN+SOC"}, "in_general": "The crystal is relaxed with density functional theory in a plane-wave PAW code, using r²SCAN, a meta-GGA functional, with spin. DFT starts from a learned potential's guess (PET-MAD or PET-OMat) where that lies near the starting structure, and from the starting structure too where the guess goes far. A few collinear magnetic orders are tried wherever a moment survives, and the relaxation keeps the starting symmetry unless such an order lowers it. All this is at 0 K, for perfectly ordered crystals, without zero-point energy, spin–orbit coupling, a Hubbard U or long-range dispersion forces."}, "values": {"volume_Å3_per_atom": 27.98, "density_g_per_cm3": 5.94, "formation_energy_eV_per_atom": -0.03, "cohesive_energy_eV_per_atom": 3.1, "band_gap_eV": 0.58, "least_direct_gap_eV": 0.86, "formation_energy_with_spin_orbit_eV_per_atom": -0.023, "band_gap_with_spin_orbit_eV": 0.49, "magnetic_order": "none"}, "structure": {"cell": {"a": 4.187, "c": 11.058}, "sites": [["Ge", "3a", 0, 0, 0], ["Te", "3a", 0, 0, 0.4637]], "relaxed_in": "r²SCAN", "starting_structure": "a calculated one from the Materials Project", "before_relaxation": {"space_group": "R3m", "cell": {"a": 4.189, "c": 11.037}, "sites": [["Ge", "3a", 0, 0, 0], ["Te", "3a", 0, 0, 0.4634]]}}, "notes_on_the_results": {"notes": ["Relaxed GeTe: space group R3m, 2 atoms in the primitive cell, 27.98 Å³ per atom, 5.94 g/cm³", "Neighbours: Ge has 6 Te (3 at 2.81 and 3 at 3.30 Å). Te has 6 Ge (3 at 2.81 and 3 at 3.30 Å).", "The strongest bonds, judged by their lengths, form layers, and the shortest contact between those is Ge–Te at 3.30 Å. The longer bonds between the layers would make it count as three-dimensional if all were about 0.1 Å shorter, so calling it layered says little about how firmly the layers hold.", "Formation energy: −0.030 eV per atom, from Ge (space group Fd-3m) and trigonal Te (space group P3_121).", "Magnetism: no moments survive from a start with parallel spins.", "Band gap (r²SCAN): 0.58 eV, indirect, from a point near k = (0.16, 0, 0.82) to the zone-boundary point k = (0.5, 0, 0.5). The least direct gap is 0.86 eV, at the zone-boundary point k = (0.5, 0, 0.5). Here k is in the reciprocal axes of the conventional cell.", "Band gap in r²SCAN, with spin–orbit coupling: 0.49 eV, against 0.58 eV without it. With it the least direct gap is 0.84 eV.", "In r²SCAN the coupling raises the formation energy by 0.007 eV per atom, to −0.023."]}, "run_times": {"this_calculation": ["r²SCAN single point, 2 runs (2 atoms): 3 s (6×6×6 k-mesh) and 4 s (196 k-points, spin-polarised) on 4 vCPUs (AMD EPYC).", "r²SCAN relaxation, 2 runs (2 atoms): 6 s (7×7×7 k-mesh, 7 steps) and 6 s (9×9×9 k-mesh, 6 steps) on 4 vCPUs (AMD EPYC).", "r²SCAN single point with band energies, 3 runs (2 atoms, 432 k-points): from 4 s (bands at 66 k-points) to 6 s (bands at 26 k-points) on 4 vCPUs, summing to 15 s.", "r²SCAN+SOC single point with band energies (2 atoms, 6×6×6 k-mesh, bands at 11 k-points): 5 s on 4 vCPUs (AMD EPYC).", "Together these used 2.6 vCPU-minutes."]}}